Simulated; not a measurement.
{"formula": "TiVCo", "space_group": "Cmcm", "property": "relaxed structure and formation energy", "method": {"name": "r²SCAN", "program": "dft", "known_error": "On magnetic metals in our tests, it missed measured formation enthalpies by 0.08 eV per atom and volumes by 2% on average. Its competing phases and elements may have used any of our builds. Put on one zero, their energies agreed within 0.13 meV per atom in nine of ten, but about one magnetic run in fifty ended in another state."}, "notes": ["A learned potential took the relaxation's first steps, and DFT finished it. No distortion of lower symmetry was looked for, except any that an order of spins or orbitals brings, so the crystal may be unstable against one.", "The hull is built from a list of measured and predicted phases of these elements, in the same method. Most of those were relaxed by a learned potential and then loosely by DFT, which in a few left the potential's cell as it was.", "In our tests the cohesive energies of 22 transition metals missed by 0.4 eV per atom on average, and a compound carries its elements' errors in proportion.", "The states at the Fermi level are averaged over about 0.1 eV.", "The formation energy is relative to ω-Ti (lower in r²SCAN than its usual form), bcc V and ferromagnetic fcc Co (lower in r²SCAN than its usual form).", "Our list of phases has no other structure of this formula, so none was compared.", "r²SCAN puts the magnetic metals Cr, Fe and Co too low in energy beside many of their compounds, so one that has been made can seem unstable, most of all where that element is among its competing phases. In our tests, the formation energies of CoSb, Co₂P, Zr₂Co, HfCo₂, FeGe, FeSi and Cr₃Si lay about 0.1 to 0.2 eV per atom above measured ones, but those of Pt's alloys with Cr or Fe (CrPt₃, FePt, FePt₃ and Fe₃Pt) lay about as far below.", "r²SCAN can give a metal moments that are too large, or that the real one lacks, and can choose the wrong order."], "structure": {"cell": {"a": 2.954, "b": 13.075, "c": 4.135}, "sites": [["Ti", "4c", 0, 0.0817, 0.25], ["V", "4c", 0, 0.757, 0.25], ["Co", "4c", 0, 0.4127, 0.25]], "relaxed_in": "r²SCAN", "before_relaxation": {"source": "a calculated one from the Alexandria database", "space_group": "Cmcm", "cell": {"a": 3.002, "b": 12.944, "c": 4.086}, "sites": [["Ti", "4c", 0, 0.0812, 0.25], ["V", "4c", 0, 0.7549, 0.25], ["Co", "4c", 0, 0.4134, 0.25]]}}, "values": {"formation_energy_eV_per_atom": -0.229, "energy_above_hull_meV_per_atom": 43, "cohesive_energy_eV_per_atom": 4.92, "band_gap_eV": 0.0, "states_at_fermi_level_per_eV_per_atom": 0.72, "unenhanced_sommerfeld_coefficient_mJ_per_K2_per_mol_of_atoms": 1.69, "density_g_per_cm3": 6.56, "volume_Å3_per_atom": 13.31, "magnetic_order": "ferromagnetic", "kind_of_order_is_decided_in_this_method": true, "net_moment_μB_per_formula_unit": 0.84, "dimensions_of_bonding": 3, "is_polar": false, "nearest_neighbours_Å": {"V–Co": 2.51, "Ti–Co": 2.54}, "neighbours": {"Ti": "6 Co (4 at 2.54 and 2 at 2.66 Å), 4 V (2 at 2.73 and 2 at 2.95 Å) and 4 Ti (2 at 2.95 and 2 at 2.97 Å)", "V": "4 Co (2 at 2.51 and 2 at 3.03 Å), 6 V (4 at 2.55 and 2 at 2.95 Å) and 4 Ti (2 at 2.73 and 2 at 2.95 Å)", "Co": "4 V (2 at 2.51 and 2 at 3.03 Å), 6 Ti (4 at 2.54 and 2 at 2.66 Å) and 2 Co at 2.95 Å"}, "lowest_mixture_of_other_formulas": [{"formula": "TiCo", "space_group": "Pm-3m", "share_of_atoms": 0.667, "formation_energy_eV_per_atom": -0.408, "structure_is_from": "the Materials Project"}, {"formula": "V", "share_of_atoms": 0.333}], "energy_above_that_mixture_meV_per_atom": 43}, "run_times": {"relaxation_and_ground_state": ["The learned potential PET-OMat, first guess at the structure, which DFT may not use (6 atoms): 9 s on 4 vCPUs (AMD EPYC).", "r²SCAN single point, 8 runs (6 atoms): from 9 s (560 k-points, light settings) to 32 s (1,120 k-points, spin-polarised) on 4 vCPUs (AMD EPYC), summing to 2.2 min.", "r²SCAN single point, 9 runs (12 atoms, spin-polarised): from 11 s (280 k-points, light settings) to 25 s (378 k-points, light settings) on 16 vCPUs (AMD EPYC), summing to 2.5 min.", "r²SCAN relaxation, 6 runs (spin-polarised): from 15 s (6 atoms, 560 k-points, 6 steps) to 32 s (12 atoms, 576 k-points, 4 steps) on 16 vCPUs (AMD EPYC), summing to 2.2 min.", "r²SCAN single point with band energies (6 atoms, 1,120 k-points, bands at 451 k-points, spin-polarised): 18 s on 16 vCPUs (AMD EPYC).", "Together these used 91 vCPU-minutes."]}}